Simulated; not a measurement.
{"material": "amorphous SiO₂/largely crystalline HfO₂ with an oxide layer of 75% Pb and 25% Ce", "family": "dipole layers between amorphous silica and largely crystalline hafnia", "design": {"dopant": "Pb", "codopant": "Ce", "share": 25}, "added_cations_1e14_per_cm2": {"Ce": 1.81, "Pb": 5.44}, "method": "Learned potentials made this structure. NEP89 quenched the two films, and PET-MAD relaxed them, and then, with every mass set to 25 u, melted the middle of the stack at 5000 K, held it at 3200 K for 4.5 ps, cooled it to 1400 K in 9 ps and then to 100 K, and relaxed it. r²SCAN at 500 eV (PAW, Γ point, dipole correction) then relaxed it for up to 12 steps, towards 0.12 eV/Å. Atoms tagged 0 stayed where the potentials put them, and those tagged 2 moved as one body. The undoped stacks' and crystalline oxides' values were calculated beforehand in the DFT code, with the same PAW files. A threshold shift is the vacuum step of a blank, which is the same stack with a layer of HfO₂, less this stack's.", "check_against_measurements": "This method missed its check: for six elements, differences between mean shifts were 0.32 V off, where 0.25 was allowed and predicting no change gives 0.44. That supports a large change's direction, and not its size. The other quantities are unchecked. No measured shift was compared for Ce. No measured shift was compared for Pb.", "limits": "There is no silicon channel, gate metal or fixed charge, and the layer was put at the interface by hand. The potentials have no explicit long-range electrostatics. PET-MAD's energies favour large dipoles more than r²SCAN's do, so it probably exaggerates differences between layers. The slab's free faces can set its gap. The melt's height is fixed by an assumed volume for each oxide, which the added thickness mostly repeats.", "note": "This is one small glass. Its step scatters from glass to glass by 0.6 to 1.2 V, depending on the layer, so only the mean of many is a prediction. A state's shares are as the DFT code divides it among the atoms, and another division would give other shares.", "zero_of_the_shifts": "The blank only adds HfO₂ to HfO₂, which should shift nothing, yet its vacuum step lies 0.26 ± 0.05 V from that of the stack with no layer, for an unknown cause. So the zero of these shifts is unsure by about that much, and those from the blank were mostly more negative than the measured ones.", "threshold_shift_of_all_cells_V": {"mean": -0.707, "standard_error": 0.065, "cells": 122, "mean_from_the_stack_with_no_layer": -0.448}, "r2SCAN": {"vacuum_step_hafnia_less_silica_eV": -1.434, "slab_gap_eV": 1.727, "highest_filled_state_shares": {"Si": 0.01, "O": 0.76, "Hf": 0.02, "Pb": 0.19, "Ce": 0.0}, "lowest_empty_state_shares": {"Si": 0.0, "O": 0.03, "Hf": 0.0, "Pb": 0.0, "Ce": 0.96}, "threshold_shift_V": -0.046, "largest_force_left_eV_per_angstrom": 0.229, "dopants": {"Ce": {"effective_coordination_number": 5.15, "oxygen_bond_angstrom": 2.222, "share_of_its_oxygens_on_Si": 0.33, "share_of_its_oxygens_on_Hf": 0.67}, "Pb": {"effective_coordination_number": 3.43, "oxygen_bond_angstrom": 2.361, "share_of_its_oxygens_on_Si": 0.44, "share_of_its_oxygens_on_Hf": 0.56}}, "Si_O_Si_bridges": 42, "oxygens_on_one_Si": 12, "O_O_bonds": 0}, "structure_from_the_learned_potentials": {"cell_angstrom": [10.5, 10.5, 30.0], "elements": "Si O Si O O O O O O Si O O Si O O O Si O O O Si O O O Si O O O O O Si O Si Si Si Si Si Si O O O O O Si Si O O O Si O O Si O Si Si O O Si O Si O O O O Si O O O O O Si O O Hf O O O O O O O O Hf Hf O Hf O O Hf O O O O O O O O O Hf Hf Hf Hf Hf Hf Hf O Hf O O O O O Hf Hf Hf Hf O O O Hf O O O Hf O O O Hf O O O O O Hf Hf O O O O Hf O Hf O O O O O Pb Pb O O O Pb Pb O Ce Pb Pb O O Ce O", "tags": "001010011000010001111111000001010000111000110110110101100110010001101110211221221112112121212112221212111221111211212211222211222212122112121221111111111111111111", "positions_angstrom": [[4.132, 8.754, 6.085], [2.688, 8.373, 5.383], [1.466, 8.594, 12.813], [7.721, 10.191, 6.446], [7.6, 9.257, 12.134], [3.812, 10.216, 6.693], [1.936, 1.716, 6.203], [6.705, 1.599, 10.366], [5.44, 8.273, 11.249], [5.612, 3.394, 6.797], [0.353, 2.418, 8.293], [10.269, 0.332, 6.799], [8.254, 7.881, 8.62], [9.343, 3.008, 10.433], [8.756, 3.938, 8.055], [3.432, 5.638, 8.503], [9.342, 2.672, 8.886], [2.064, 1.543, 11.046], [5.785, 5.241, 14.209], [6.96, 4.172, 10.643], [7.048, 6.246, 14.008], [4.391, 2.673, 10.464], [9.263, 2.643, 15.122], [1.485, 6.142, 10.133], [0.407, 1.832, 6.755], [3.043, 1.366, 8.473], [9.001, 9.326, 8.603], [4.945, 4.82, 6.373], [0.233, 7.231, 5.704], [0.428, 7.78, 11.809], [9.237, 6.753, 6.143], [3.372, 8.04, 9.795], [8.638, 3.799, 6.428], [2.546, 6.866, 9.128], [3.883, 5.871, 6.948], [1.753, 7.31, 6.23], [0.476, 6.169, 11.432], [9.275, 2.402, 13.514], [4.056, 10.465, 10.571], [9.83, 2.774, 5.928], [2.514, 5.866, 6.053], [5.71, 3.415, 8.401], [8.548, 3.671, 12.773], [3.055, 2.353, 14.991], [7.04, 8.724, 6.227], [1.262, 5.459, 16.868], [1.334, 7.902, 14.258], [8.46, 1.379, 8.409], [5.998, 2.963, 9.95], [1.013, 10.178, 12.735], [4.424, 7.41, 6.973], [7.019, 7.917, 11.468], [5.634, 8.903, 5.423], [8.524, 4.177, 11.231], [1.516, 1.231, 12.57], [9.16, 6.843, 7.766], [8.917, 5.226, 5.715], [3.386, 1.403, 10.087], [7.786, 7.488, 10.098], [3.354, 1.25, 6.904], [6.888, 8.104, 7.748], [1.156, 5.421, 12.71], [7.098, 3.296, 6.132], [4.581, 2.198, 6.393], [8.854, 0.055, 7.559], [3.024, 8.612, 12.282], [0.306, 2.227, 12.95], [1.863, 7.658, 7.85], [9.505, 5.502, 11.105], [7.17, 6.608, 12.417], [3.979, 8.888, 10.994], [8.114, 7.74, 5.48], [9.19, 1.563, 24.563], [6.682, 1.575, 19.353], [10.453, 8.716, 19.975], [6.381, 1.56, 24.613], [9.191, 5.065, 24.56], [2.651, 10.322, 18.794], [1.451, 3.311, 22.801], [3.946, 8.561, 24.564], [7.149, 5.244, 17.146], [8.253, 6.957, 18.853], [3.974, 6.985, 20.489], [10.485, 10.31, 24.189], [6.7, 1.764, 17.312], [4.009, 3.162, 20.5], [3.941, 1.568, 24.559], [5.771, 6.432, 19.667], [7.818, 1.562, 23.09], [5.201, 8.668, 20.651], [3.982, 6.81, 22.604], [8.491, 5.804, 14.708], [9.197, 8.563, 24.563], [6.886, 7.647, 14.859], [2.951, 6.812, 18.774], [3.938, 5.065, 24.564], [6.38, 5.061, 24.614], [3.976, 3.318, 22.604], [7.86, 7.037, 16.587], [5.235, 6.812, 24.19], [8.614, 1.556, 16.667], [2.57, 5.063, 23.088], [9.518, 3.115, 20.419], [9.453, 6.968, 20.478], [7.101, 5.028, 19.117], [6.701, 3.312, 22.8], [10.488, 6.812, 24.185], [5.444, 10.368, 18.841], [8.046, 8.558, 21.004], [8.049, 1.604, 20.988], [7.951, 10.484, 15.751], [9.227, 3.31, 22.606], [1.811, 5.08, 18.76], [3.945, 10.312, 20.395], [7.818, 5.062, 23.089], [6.701, 8.625, 19.325], [9.23, 10.31, 22.606], [1.131, 5.062, 24.611], [8.249, 3.096, 18.885], [9.364, 10.306, 20.504], [1.131, 1.561, 24.617], [6.387, 8.563, 24.615], [6.704, 10.311, 22.798], [5.23, 3.312, 24.187], [2.17, 1.884, 16.254], [0.438, 3.55, 19.057], [6.706, 6.813, 22.803], [5.238, 10.31, 24.188], [1.454, 10.312, 22.801], [3.981, 10.308, 22.607], [10.211, 0.87, 17.595], [9.231, 6.813, 22.603], [2.748, 1.595, 20.909], [2.573, 8.563, 23.09], [2.567, 1.562, 23.09], [5.217, 1.47, 20.739], [3.088, 5.049, 20.872], [1.457, 6.814, 22.796], [2.756, 8.587, 20.991], [10.481, 3.31, 24.19], [8.346, 5.039, 20.826], [7.823, 8.562, 23.091], [1.138, 8.56, 24.613], [6.542, 8.333, 17.382], [9.794, 7.434, 16.353], [7.956, 10.343, 19.09], [0.508, 5.977, 19.965], [5.638, 10.399, 16.386], [1.384, 8.474, 18.165], [4.652, 2.233, 15.26], [3.052, 3.416, 18.719], [2.735, 1.508, 13.599], [8.947, 9.414, 14.015], [3.413, 4.78, 12.722], [2.796, 3.963, 14.642], [1.531, 1.66, 18.355], [6.382, 0.734, 12.349], [5.016, 4.318, 16.144], [8.482, 1.047, 13.143], [0.06, 1.368, 20.364], [0.33, 6.051, 15.112], [5.75, 3.582, 19.501]]}, "structure_after_r2SCAN": {"cell_angstrom": [10.5, 10.5, 30.0], "elements": "Si O Si O O O O O O Si O O Si O O O Si O O O Si O O O Si O O O O O Si O Si Si Si Si Si Si O O O O O Si Si O O O Si O O Si O Si Si O O Si O Si O O O O Si O O O O O Si O O Hf O O O O O O O O Hf Hf O Hf O O Hf O O O O O O O O O Hf Hf Hf Hf Hf Hf Hf O Hf O O O O O Hf Hf Hf Hf O O O Hf O O O Hf O O O Hf O O O O O Hf Hf O O O O Hf O Hf O O O O O Pb Pb O O O Pb Pb O Ce Pb Pb O O Ce O", "tags": "001010011000010001111111000001010000111000110110110101100110010001101110211221221112112121212112221212111221111211212211222211222212122112121221111111111111111111", "positions_angstrom": [[4.132, 8.754, 6.085], [2.688, 8.373, 5.383], [1.482, 8.74, 12.7], [7.721, 10.191, 6.446], [7.665, 9.355, 11.96], [3.812, 10.216, 6.693], [1.936, 1.716, 6.203], [6.711, 1.629, 10.346], [5.46, 8.411, 11.196], [5.612, 3.394, 6.797], [0.353, 2.418, 8.293], [10.269, 0.332, 6.799], [8.254, 7.881, 8.62], [9.327, 3.042, 10.431], [8.756, 3.938, 8.055], [3.432, 5.638, 8.503], [9.342, 2.672, 8.886], [2.047, 1.693, 10.975], [5.83, 5.397, 14.174], [6.966, 4.203, 10.661], [7.052, 6.453, 13.962], [4.408, 2.728, 10.469], [9.325, 2.514, 15.122], [1.493, 6.177, 10.154], [0.407, 1.832, 6.755], [3.043, 1.366, 8.473], [9.001, 9.326, 8.603], [4.945, 4.82, 6.373], [0.233, 7.231, 5.704], [0.42, 7.894, 11.747], [9.237, 6.753, 6.143], [3.411, 8.04, 9.756], [8.638, 3.799, 6.428], [2.546, 6.866, 9.128], [3.883, 5.871, 6.948], [1.753, 7.31, 6.23], [0.487, 6.254, 11.451], [9.262, 2.449, 13.502], [4.017, 10.535, 10.543], [9.83, 2.774, 5.928], [2.514, 5.866, 6.053], [5.71, 3.415, 8.401], [8.546, 3.744, 12.802], [3.144, 2.572, 14.837], [7.04, 8.724, 6.227], [1.405, 5.932, 16.687], [1.362, 8.178, 14.188], [8.46, 1.379, 8.409], [6.006, 3.001, 9.952], [1.029, 10.314, 12.575], [4.424, 7.41, 6.973], [7.023, 7.999, 11.395], [5.634, 8.903, 5.423], [8.537, 4.223, 11.243], [1.514, 1.378, 12.486], [9.16, 6.843, 7.766], [8.917, 5.226, 5.715], [3.382, 1.49, 10.068], [7.784, 7.462, 10.074], [3.354, 1.25, 6.904], [6.888, 8.104, 7.748], [1.174, 5.633, 12.777], [7.098, 3.296, 6.132], [4.581, 2.198, 6.393], [8.854, 0.055, 7.559], [3.04, 8.667, 12.212], [0.267, 2.311, 12.882], [1.863, 7.658, 7.85], [9.532, 5.546, 11.129], [7.119, 6.712, 12.356], [3.983, 8.953, 10.92], [8.114, 7.74, 5.48], [9.318, 2.293, 24.336], [6.793, 2.311, 19.143], [10.587, 9.373, 19.74], [6.509, 2.29, 24.386], [9.319, 5.795, 24.334], [2.798, 10.969, 18.605], [1.579, 4.041, 22.575], [4.074, 9.291, 24.337], [7.164, 5.971, 16.987], [8.308, 7.678, 18.678], [4.026, 7.687, 20.271], [10.613, 11.04, 23.963], [6.908, 2.216, 17.029], [4.131, 3.876, 20.282], [4.069, 2.298, 24.332], [5.841, 7.101, 19.568], [7.947, 2.292, 22.863], [5.298, 9.356, 20.496], [4.11, 7.54, 22.378], [8.547, 6.132, 14.564], [9.325, 9.293, 24.337], [6.789, 7.91, 14.674], [2.958, 7.508, 18.584], [4.066, 5.795, 24.338], [6.508, 5.791, 24.388], [4.104, 4.048, 22.377], [7.818, 7.762, 16.425], [5.363, 7.542, 23.963], [8.724, 1.381, 16.671], [2.698, 5.793, 22.861], [9.612, 3.873, 20.214], [9.563, 7.674, 20.272], [7.172, 5.74, 18.935], [6.829, 4.042, 22.574], [10.616, 7.542, 23.959], [5.562, 11.058, 18.681], [8.183, 9.331, 20.775], [8.158, 2.279, 20.736], [8.126, 10.258, 15.825], [9.355, 4.04, 22.38], [1.911, 5.739, 18.583], [4.068, 11.007, 20.206], [7.946, 5.792, 22.863], [6.771, 9.281, 19.186], [9.358, 11.04, 22.379], [1.26, 5.792, 24.384], [8.286, 3.858, 18.751], [9.531, 11.018, 20.202], [1.259, 2.291, 24.39], [6.516, 9.293, 24.389], [6.833, 11.041, 22.571], [5.359, 4.042, 23.961], [2.277, 2.219, 16.151], [0.522, 4.173, 18.797], [6.834, 7.543, 22.576], [5.366, 11.04, 23.961], [1.582, 11.042, 22.575], [4.109, 11.038, 22.38], [10.408, 1.058, 17.733], [9.359, 7.543, 22.377], [2.866, 2.312, 20.656], [2.702, 9.293, 22.863], [2.695, 2.292, 22.864], [5.344, 2.199, 20.532], [3.171, 5.75, 20.654], [1.585, 7.544, 22.569], [2.862, 9.316, 20.784], [10.609, 4.04, 23.963], [8.411, 5.77, 20.653], [7.951, 9.292, 22.864], [1.266, 9.29, 24.386], [6.368, 8.823, 17.322], [9.822, 7.859, 16.202], [8.087, 11.039, 18.761], [0.511, 6.52, 19.789], [5.526, 10.805, 16.291], [1.44, 9.248, 17.825], [4.741, 2.322, 15.05], [3.147, 4.079, 18.515], [2.712, 1.653, 13.532], [9.06, 9.549, 13.746], [3.679, 5.205, 12.765], [3.014, 4.175, 14.501], [1.644, 2.297, 18.279], [6.32, 0.733, 12.281], [5.346, 4.299, 16.125], [8.42, 1.132, 13.093], [0.174, 2.127, 20.266], [0.278, 6.403, 15.006], [5.806, 4.251, 19.174]]}, "run_times": ["melt and quench of 2 cells with the learned potential PET-MAD, 64 runs (162 atoms): 2,190 to 7,304 s each on 4 vCPUs (AMD EPYC, Intel Xeon).", "r²SCAN relaxation, 128 runs (162 atoms): 320 to 14,587 s each on 16 vCPUs (AMD EPYC, Intel Xeon).", "HSE06 single point, 3 runs (162 atoms): 591 to 923 s each on 16 vCPUs (AMD EPYC)."]}